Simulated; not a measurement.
{"formula": "Cu2MgF6", "space_group": "Pnnm", "property": "phonon spectrum", "method": {"name": "harmonic phonons by finite displacements in r²SCAN", "program": "The DFT code for the forces and phonopy 4.13 for the interpolation, with our own scripts for the force constants and sums", "known_error": "In our tests of r²SCAN on magnetic insulators, mostly with a U, the highest optical frequency at Γ, without any longitudinal shift, was typically 1% from the measured one and at worst 35% (17 crystals), and the entropy, which lacks the spins' part, up to 22% too low (4)."}, "notes": ["The force constants are from frozen waves at 8 distinct wavevectors, on a superlattice that is at least 9 Å across.", "The LO–TO splitting is from Born charges and ε∞ found by perturbation theory with PBEsol+U, on the crystal as relaxed in PBEsol+U, with a U of 7 eV on Cu, so the longitudinal modes and the highest frequency are less sure than the rest.", "The optical frequencies at Γ are without the shift of the longitudinal modes.", "On a superlattice under 10 Å across the displacements may be off by 5% or more, since it has few of the long waves on which they rest.", "The sums over the modes are given whether or not the crystal survives to each temperature, and leave out anharmonicity, thermal expansion and the spins' part.", "An instability between the calculated wavevectors could be missed, as could a weak one to a uniform strain.", "The Debye temperature is that of a Debye spectrum with the same mean frequency, and can lie far from the usual one, which rests on the sound waves.", "The dispersion's lines are in the reciprocal axes of the conventional cell, and run from Γ up to the wave that doubles the primitive cell. A point with * is interpolated, which is least sure for the lowest branches, and can make a real mode imaginary. At ζ = 0 the longitudinal modes have their shift for that direction. On a superlattice under 10 Å across, a low mode with * can be off by half or more, as one was in our test of HfVGe.", "Wavevectors q are in the reciprocal axes of the conventional cell.", "The remaining notes are on the crystal's structure and ground state.", "r²SCAN can choose the wrong magnetic order, or give one to a crystal that really has none."], "caution": "The crystal's structure or ground state is in some doubt; see the notes after the results.", "values": {"has_imaginary_modes": false, "highest_frequency_cm-1": 616, "optical_frequencies_at_gamma_cm-1": [71, 108, 111, 113, 119, 128, 138, 144, 146, 156, 157, 180, 197, 207, 208, 209, 218, 228, 230, 232, 241, 247, 248, 257, 263, 266, 276, 280, 286, 309, 319, 322, 325, 332, 359, 373, 382, 389, 404, 423, 428, 445, 452, 472, 480, 495, 500, 518, 536, 540, 577], "highest_longitudinal_frequency_at_gamma_cm-1": 616, "frequencies_at_zone_boundary_cm-1": {"q = (0, 0, 1/2)": [51, 51, 58, 58, 120, 120, 121, 121, 135, 135, 138, 138, 167, 167, 169, 169, 210, 210, 221, 221, 225, 225, 232, 232, 238, 238, 252, 252, 278, 278, 289, 289, 303, 303, 332, 332, 368, 368, 368, 368, 416, 416, 428, 428, 463, 463, 465, 465, 504, 504, 521, 521, 598, 598], "q = (1/2, 0, 1/2)": [71, 71, 80, 80, 121, 121, 125, 125, 128, 128, 141, 141, 147, 147, 158, 158, 210, 210, 214, 214, 232, 232, 236, 236, 258, 258, 262, 262, 267, 267, 291, 291, 310, 310, 315, 315, 367, 367, 379, 379, 416, 416, 424, 424, 446, 446, 492, 492, 502, 502, 538, 538, 540, 540], "q = (0, 1/2, 0)": [73, 73, 77, 77, 107, 107, 118, 118, 123, 123, 146, 146, 148, 148, 171, 171, 212, 212, 216, 216, 224, 224, 236, 236, 253, 253, 265, 265, 283, 283, 289, 289, 296, 296, 332, 332, 364, 364, 371, 371, 415, 415, 428, 428, 465, 465, 467, 467, 503, 503, 535, 535, 553, 553], "q = (0, 1/2, 1/2)": [79, 79, 103, 103, 111, 111, 116, 116, 124, 124, 143, 143, 152, 152, 172, 172, 202, 202, 213, 213, 224, 224, 226, 226, 248, 248, 252, 252, 282, 282, 297, 297, 306, 306, 356, 356, 358, 358, 389, 389, 399, 399, 421, 421, 439, 439, 482, 482, 500, 500, 536, 536, 563, 563], "q = (1/2, 0, 0)": [84, 84, 85, 85, 114, 114, 115, 115, 133, 133, 136, 136, 157, 157, 172, 172, 203, 203, 206, 206, 221, 221, 234, 234, 258, 258, 259, 259, 263, 263, 288, 288, 289, 289, 349, 349, 374, 374, 397, 397, 405, 405, 421, 421, 436, 436, 497, 497, 503, 503, 509, 509, 563, 563], "q = (1/2, 1/2, 0)": [91, 91, 97, 97, 98, 98, 121, 121, 133, 133, 152, 152, 158, 158, 165, 165, 194, 194, 203, 203, 214, 214, 224, 224, 247, 247, 250, 250, 279, 279, 302, 302, 304, 304, 369, 369, 370, 370, 394, 394, 400, 400, 402, 402, 442, 442, 494, 494, 506, 506, 516, 516, 555, 555], "q = (1/2, 1/2, 1/2)": [92, 92, 102, 102, 103, 103, 126, 126, 126, 126, 137, 137, 155, 155, 160, 160, 185, 185, 207, 207, 230, 230, 233, 233, 252, 252, 259, 259, 284, 284, 292, 292, 316, 316, 338, 338, 355, 355, 393, 393, 402, 402, 424, 424, 440, 440, 486, 486, 518, 518, 529, 529, 538, 538]}, "dispersion_cm-1": {"(ζ, 0, 0)": {"ζ = 0": [0, 0, 0, 71, 108, 113, 118, 119, 128, 138, 146, 149, 156, 157, 197, 206, 207, 208, 209, 218, 230, 232, 238, 241, 247, 248, 257, 263, 266, 276, 280, 286, 309, 319, 324, 325, 332, 373, 382, 383, 389, 404, 423, 428, 446, 452, 472, 480, 500, 518, 536, 540, 576, 577], "ζ = 1/4*": [46, 48, 65, 85, 108, 109, 120, 126, 135, 139, 140, 143, 147, 159, 184, 191, 202, 208, 210, 214, 220, 224, 233, 235, 255, 258, 262, 264, 267, 269, 277, 280, 294, 309, 338, 341, 353, 380, 381, 389, 396, 403, 423, 433, 438, 451, 474, 485, 504, 515, 523, 526, 567, 572], "ζ = 1/2": [84, 84, 85, 85, 114, 114, 115, 115, 133, 133, 136, 136, 157, 157, 172, 172, 203, 203, 206, 206, 221, 221, 234, 234, 258, 258, 259, 259, 263, 263, 288, 288, 289, 289, 349, 349, 374, 374, 397, 397, 405, 405, 421, 421, 436, 436, 497, 497, 503, 503, 509, 509, 563, 563]}, "(0, ζ, 0)": {"ζ = 0": [0, 0, 0, 71, 109, 111, 113, 119, 128, 144, 146, 152, 156, 157, 180, 197, 207, 208, 218, 228, 229, 232, 241, 241, 247, 248, 257, 263, 266, 276, 280, 286, 309, 319, 322, 328, 332, 359, 382, 382, 389, 423, 428, 445, 452, 472, 480, 484, 495, 518, 531, 536, 540, 577], "ζ = 1/4*": [39, 40, 69, 84, 99, 103, 113, 123, 126, 136, 142, 149, 150, 154, 174, 201, 203, 207, 219, 224, 225, 227, 228, 245, 252, 252, 258, 269, 273, 276, 280, 288, 302, 309, 327, 337, 343, 359, 379, 380, 397, 420, 421, 451, 457, 460, 476, 479, 497, 513, 535, 536, 536, 570], "ζ = 1/2": [73, 73, 77, 77, 107, 107, 118, 118, 123, 123, 146, 146, 148, 148, 171, 171, 212, 212, 216, 216, 224, 224, 236, 236, 253, 253, 265, 265, 283, 283, 289, 289, 296, 296, 332, 332, 364, 364, 371, 371, 415, 415, 428, 428, 465, 465, 467, 467, 503, 503, 535, 535, 553, 553]}, "(0, 0, ζ)": {"ζ = 0": [0, 0, 0, 71, 108, 111, 113, 119, 128, 138, 144, 146, 156, 157, 180, 197, 207, 208, 209, 218, 228, 230, 241, 244, 248, 248, 257, 263, 266, 276, 280, 286, 309, 319, 322, 325, 332, 359, 373, 387, 404, 423, 428, 445, 445, 452, 472, 480, 495, 500, 518, 540, 577, 616], "ζ = 1/4*": [27, 28, 65, 67, 87, 118, 122, 128, 130, 132, 137, 148, 163, 163, 175, 195, 197, 210, 211, 216, 228, 228, 235, 238, 244, 248, 256, 261, 272, 280, 282, 284, 299, 311, 325, 335, 347, 361, 373, 382, 403, 426, 428, 436, 452, 455, 471, 473, 500, 502, 518, 532, 584, 611], "ζ = 1/2": [51, 51, 58, 58, 120, 120, 121, 121, 135, 135, 138, 138, 167, 167, 169, 169, 210, 210, 221, 221, 225, 225, 232, 232, 238, 238, 252, 252, 278, 278, 289, 289, 303, 303, 332, 332, 368, 368, 368, 368, 416, 416, 428, 428, 463, 463, 465, 465, 504, 504, 521, 521, 598, 598]}}, "density_of_states": {"bin_width_cm-1": 40, "percent_of_modes": [0, 3, 9, 13, 6, 13, 11, 8, 4, 7, 8, 4, 6, 5, 2, 0]}, "mean_frequency_cm-1": 284, "mean_frequency_by_element_cm-1": {"Cu": 209, "Mg": 339, "F": 300}, "debye_temperature_of_the_mean_frequency_K": 545, "widest_gap_cm-1": 0, "zero_point_energy_meV_per_atom": 52.9, "vibrational_free_energy_meV_per_atom": {"50 K": 53, "100 K": 51, "200 K": 40, "298 K": 20, "600 K": -79, "1000 K": -267}, "vibrational_entropy_J_per_K_mol_atoms": {"50 K": 1.5, "100 K": 5.8, "200 K": 15.3, "298 K": 23.0, "600 K": 38.8, "1000 K": 51.2}, "isochoric_heat_capacity_J_per_K_mol_atoms": {"50 K": 3.4, "100 K": 9.6, "200 K": 17.5, "298 K": 20.9, "600 K": 23.8, "1000 K": 24.5}, "isochoric_specific_heat_at_298_K_J_per_g_K": 0.709, "mean_on_site_force_constant_N_per_m": {"Cu": 234, "Mg": 188, "F": 122}, "rms_displacement_along_one_axis_at_298_K_Å": {"Cu": 0.091, "Mg": 0.093, "F": 0.108}, "rms_displacement_along_one_axis_at_0_K_Å": {"Cu": 0.043, "Mg": 0.052, "F": 0.062}, "rms_displacement_by_axis_at_298_K_Å": {"Cu": {"a": 0.101, "b": 0.093, "c": 0.078}, "Mg": {"a": 0.106, "b": 0.088, "c": 0.083}, "F": {"a": 0.117, "b": 0.107, "c": 0.101}}}, "structure": {"cell": {"a": 4.578, "b": 5.567, "c": 8.366}, "sites": [["Cu", "4e", 0, 0, 0.181], ["Mg", "2c", 0, 0.5, 0], ["F", "4g", 0.1855, 0.1673, 0], ["F", "8h", 0.2487, 0.1403, 0.3335]], "relaxed_in": "r²SCAN", "starting_structure": "a calculated one from the Alexandria database"}, "ground_state": {"method": "r²SCAN", "program": "dft", "energy_above_hull_meV_per_atom": 51, "magnetic_order": "antiferromagnetic"}, "notes_on_the_results": {"notes": ["The zone's boundary is listed only where a wave doubles the cell. The softest mode there has 47% of its kinetic energy on F and 45% on Cu. F moves furthest.", "The spectrum has no gap wider than 6 cm⁻¹.", "The forces are those of its calculated antiferromagnetic order at 0 K.", "The remaining notes are on the crystal's structure and ground state.", "Without a U, the gap in r²SCAN of a compound with moments on an open d shell can be several times too narrow."]}, "run_times": {"this_property": ["r²SCAN single point, 75 runs (spin-polarised): from 16 s (18 atoms, 128 k-points) to 70 s (36 atoms, 64 k-points) on 16 vCPUs, summing to 55 min.", "PBEsol+U single point, 5 runs (18 atoms, spin-polarised): from 11 s (24 k-points, light settings) to 56 s (180 k-points) on 4 vCPUs (AMD EPYC), summing to 2.0 min.", "PBEsol+U search for the lowest filling of the orbitals, 2 runs (18 atoms, 18 k-points, spin-polarised, light settings): 12 to 36 s each on 4 vCPUs (AMD EPYC).", "PBEsol+U relaxation (18 atoms, 48 k-points, spin-polarised, 6 steps): 15 s on 16 vCPUs (AMD EPYC).", "PBEsol+U single point with band energies, 4 runs (18 atoms, 180 k-points, spin-polarised): from 20 s (bands at 22 k-points) to 29 s (bands at 56 k-points) on 16 vCPUs (AMD EPYC), summing to 91 s.", "PBEsol+U single point with band energies (18 atoms, 180 k-points, bands at 5 k-points, spin-polarised): 43 s on 4 vCPUs (AMD EPYC).", "PBEsol+U DFPT permittivity and Born charges with their ground state (18 atoms, 48 k-points, further k-points of its own for the field's response, spin-polarised): 33 s on 16 vCPUs (AMD EPYC).", "phonopy, phonon spectrum and thermal properties from given force constants (18 atoms): 5 s on 4 vCPUs (AMD EPYC).", "phonopy, phonon density of states from given force constants (18 atoms): 3 s on 4 vCPUs (AMD EPYC).", "phonopy, phonon dispersion from given force constants (18 atoms): 2 s on 4 vCPUs (AMD EPYC).", "Together these used 16 vCPU-hours."]}}